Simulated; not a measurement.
{"formula": "C18H24CuN2O12", "space_group": "P-1", "property": "electric field gradients and quadrupole couplings", "method": {"name": "r²SCAN+rVV10", "program": "dft", "known_error": "In our tests on 74 crystals, none a known magnet or with a U, 83 quadrupole couplings lay typically 10% from the measured ones, but small ones can be far off, and in four salts with nearly degenerate d orbitals Fe's Mössbauer splittings were mostly 1.6 to 3 times too large."}, "notes": ["The gradients are for atoms at rest. Vzz is the tensor's principal value of largest size. A coupling is the size of eQVzz/h, for the isotope's tabulated quadrupole moment Q (Stone, IAEA, INDC(NDS)-0833, 2021). A site's number counts its element's sites in the structure's order.", "The gradients are those of the magnetic state, whose order, uneven filling of the orbitals or slight distortion can give a site a gradient or an asymmetry that the structure's symmetry forbids. Where it makes a site's atoms differ, the largest is given. An NQR line leaves out the hyperfine field of that order, which would split it.", "Our tests had no ²H, and no ¹⁴N in a molecule. Where water or a CH₃, NH₃ or NH₄ group turns, a measured coupling is an average, and can be far smaller.", "The remaining notes are on the crystal's structure and ground state.", "r²SCAN binds monovalent Cu in oxides too weakly against divalent Cu and the metal, by about 0.1 eV for each Cu atom in our test against measurement. So it makes Cu₂O unstable against CuO and Cu, though the real one is stable.", "Without a U, the gap in r²SCAN+rVV10 of a compound with moments on an open d shell can be several times too narrow.", "r²SCAN+rVV10 can choose the wrong magnetic order, or give one to a crystal that really has none."], "caution": "Some of these results are doubtful; see the notes after them.", "structure": {"cell": {"a": 4.758, "b": 9.347, "c": 11.648, "alpha": 75.83, "beta": 83.51, "gamma": 82.66}, "sites": [["N", "2i", 0.3346, 0.1599, 0.5937], ["H", "2i", 0.0549, 0.4651, 0.8541], ["H", "2i", -0.0008, 0.517, 0.6284], ["H", "2i", 0.1013, 0.2793, 0.1453], ["H", "2i", 0.1477, 0.6629, 0.108], ["H", "2i", 0.1762, 0.0846, 0.6239], ["H", "2i", 0.2849, 0.6337, 0.3012], ["H", "2i", 0.3065, 0.6836, 0.6593], ["H", "2i", 0.3328, 0.6299, 0.9104], ["H", "2i", 0.3251, 0.1373, 0.4227], ["H", "2i", 0.3487, 0.1885, 0.7634], ["H", "2i", 0.4065, 0.2004, 0.2174], ["H", "2i", 0.5372, 0.5148, 0.8554], ["Cu", "1a", 0, 0, 0], ["C", "2i", 0.0576, 0.5367, 0.5332], ["C", "2i", 0.0964, 0.0522, 0.2245], ["C", "2i", 0.2642, 0.643, 0.4868], ["C", "2i", 0.2587, 0.1813, 0.1591], ["C", "2i", 0.3644, 0.6799, 0.3663], ["C", "2i", 0.3738, 0.7105, 0.565], ["C", "2i", 0.4141, 0.1765, 0.0391], ["C", "2i", 0.4248, 0.1915, 0.4777], ["C", "2i", 0.4342, 0.2214, 0.6716], ["O", "2i", -0.0096, 0.033, 0.8302], ["O", "2i", 0.0492, 0.0352, 0.3351], ["O", "2i", 0.1153, 0.5704, 0.1658], ["O", "2i", 0.2976, 0.1314, 0.9638], ["O", "2i", 0.3378, 0.5576, 0.8617], ["O", "2i", 0.3448, 0.777, 0.9824]], "relaxed_in": "r²SCAN+rVV10", "starting_structure": "a measured one from the Crystallography Open Database"}, "values": {"sites": {"N": {"Vzz_1e21_V_per_m2": 2.17, "asymmetry": 0.95, "isotope": "14N", "quadrupole_coupling_size_MHz": 1.07, "highest_NQR_line_MHz": 1.06}, "H1": {"Vzz_1e21_V_per_m2": 3.23, "asymmetry": 0.12, "isotope": "2H", "quadrupole_coupling_size_MHz": 0.223, "highest_NQR_line_MHz": 0.174}, "H2": {"Vzz_1e21_V_per_m2": 2.66, "asymmetry": 0.09, "isotope": "2H", "quadrupole_coupling_size_MHz": 0.184, "highest_NQR_line_MHz": 0.142}, "H3": {"Vzz_1e21_V_per_m2": 2.68, "asymmetry": 0.02, "isotope": "2H", "quadrupole_coupling_size_MHz": 0.185, "highest_NQR_line_MHz": 0.14}, "H4": {"Vzz_1e21_V_per_m2": 3.7, "asymmetry": 0.11, "isotope": "2H", "quadrupole_coupling_size_MHz": 0.255, "highest_NQR_line_MHz": 0.199}, "H5": {"Vzz_1e21_V_per_m2": 1.67, "asymmetry": 0.21, "isotope": "2H", "quadrupole_coupling_size_MHz": 0.115, "highest_NQR_line_MHz": 0.092}, "H6": {"Vzz_1e21_V_per_m2": 2.64, "asymmetry": 0.08, "isotope": "2H", "quadrupole_coupling_size_MHz": 0.182, "highest_NQR_line_MHz": 0.14}, "H7": {"Vzz_1e21_V_per_m2": 2.69, "asymmetry": 0.08, "isotope": "2H", "quadrupole_coupling_size_MHz": 0.186, "highest_NQR_line_MHz": 0.143}, "H8": {"Vzz_1e21_V_per_m2": 3.45, "asymmetry": 0.14, "isotope": "2H", "quadrupole_coupling_size_MHz": 0.238, "highest_NQR_line_MHz": 0.187}, "H9": {"Vzz_1e21_V_per_m2": 2.53, "asymmetry": 0.09, "isotope": "2H", "quadrupole_coupling_size_MHz": 0.175, "highest_NQR_line_MHz": 0.135}, "H10": {"Vzz_1e21_V_per_m2": 2.59, "asymmetry": 0.06, "isotope": "2H", "quadrupole_coupling_size_MHz": 0.179, "highest_NQR_line_MHz": 0.137}, "H11": {"Vzz_1e21_V_per_m2": 2.79, "asymmetry": 0.06, "isotope": "2H", "quadrupole_coupling_size_MHz": 0.193, "highest_NQR_line_MHz": 0.148}, "H12": {"Vzz_1e21_V_per_m2": 3.28, "asymmetry": 0.14, "isotope": "2H", "quadrupole_coupling_size_MHz": 0.227, "highest_NQR_line_MHz": 0.178}, "Cu": {"Vzz_1e21_V_per_m2": -12.3, "asymmetry": 0.16, "Vzz_axis": "at 89° to its shortest bond (to O)", "isotope": "63Cu", "quadrupole_coupling_size_MHz": 65.7, "highest_NQR_line_MHz": 33.0}, "C1": {"Vzz_1e21_V_per_m2": 3.2, "asymmetry": 0.45}, "C2": {"Vzz_1e21_V_per_m2": 3.84, "asymmetry": 0.3}, "C3": {"Vzz_1e21_V_per_m2": 3.8, "asymmetry": 0.17}, "C4": {"Vzz_1e21_V_per_m2": 0.58, "asymmetry": 0.84}, "C5": {"Vzz_1e21_V_per_m2": 3.33, "asymmetry": 0.29}, "C6": {"Vzz_1e21_V_per_m2": 3.17, "asymmetry": 0.17}, "C7": {"Vzz_1e21_V_per_m2": 3.8, "asymmetry": 0.3}, "C8": {"Vzz_1e21_V_per_m2": -3.42, "asymmetry": 0.84}, "C9": {"Vzz_1e21_V_per_m2": -3.79, "asymmetry": 0.84}, "O1": {"Vzz_1e21_V_per_m2": 10.1, "asymmetry": 0.98, "isotope": "17O", "quadrupole_coupling_size_MHz": 6.28, "highest_NQR_line_MHz": 1.67}, "O2": {"Vzz_1e21_V_per_m2": -11.6, "asymmetry": 0.63, "isotope": "17O", "quadrupole_coupling_size_MHz": 7.2, "highest_NQR_line_MHz": 2.02}, "O3": {"Vzz_1e21_V_per_m2": -12.7, "asymmetry": 0.86, "isotope": "17O", "quadrupole_coupling_size_MHz": 7.86, "highest_NQR_line_MHz": 2.13}, "O4": {"Vzz_1e21_V_per_m2": -10.5, "asymmetry": 0.94, "isotope": "17O", "quadrupole_coupling_size_MHz": 6.5, "highest_NQR_line_MHz": 1.74}, "O5": {"Vzz_1e21_V_per_m2": -13.3, "asymmetry": 0.78, "isotope": "17O", "quadrupole_coupling_size_MHz": 8.25, "highest_NQR_line_MHz": 2.26}, "O6": {"Vzz_1e21_V_per_m2": -13.3, "asymmetry": 0.48, "isotope": "17O", "quadrupole_coupling_size_MHz": 8.25, "highest_NQR_line_MHz": 2.38}}}, "ground_state": {"method": "r²SCAN+rVV10", "program": "dft", "energy_above_hull_meV_per_atom": 158, "magnetic_order": "ferromagnetic", "kind_of_order_is_decided_in_this_method": false}, "notes_on_the_results": {"notes": ["By Löwdin's projections, Cu's d orbitals hold 9.26 electrons, and dxy + dx²−y² − (dxz + dyz)/2 − dz² is −0.62, with z along the axis of Vzz. These counts move charge from anions to cations, so they compare only between sites with like neighbours, and to about 0.03 electron. A positive imbalance makes Vzz more positive, but uneven p orbitals, which aren't counted, often outweigh it.", "Where the asymmetry is near 1, Vzz's sign and axis say little.", "The remaining notes are on the crystal's structure and ground state.", "Its volume ends 7% smaller than in the measured structure from which it began. The calculation leaves out thermal and zero-point expansion.", "The magnetic order is undecided, since the lowest states are too close to rank with confidence."]}, "run_times": {"this_property": ["r²SCAN+rVV10 single point with electric field gradients (57 atoms, 96 k-points, spin-polarised): 1.8 min on 16 vCPUs (AMD EPYC).", "r²SCAN+rVV10 single point (57 atoms, 96 k-points, spin-polarised): 2.6 min on 16 vCPUs (AMD EPYC).", "Together these used 70 vCPU-minutes."]}}